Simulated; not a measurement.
{"formula": "InPaGe2O8", "space_group": "I-4m2", "property": "Bader charges", "method": {"name": "r²SCAN, with Bader's analysis of the density", "program": "our DFT code", "known_error": "In our tests on over 100 crystals, our DFT code's and VASP's mean charges of an element differed by 0.01 e in the median, and by about 0.3 e at most, in perchlorates, where our DFT code's match a calculation with all the electrons."}, "notes": ["A Bader charge is not an oxidation state: in a salt it's usually smaller, and in an alloy it also counts how the atoms share the space.", "Our own script averages the atoms' charges, and gives any maximum of the density on a bond between two like atoms of a non-metal or metalloid to those atoms.", "The values leave out spin–orbit coupling.", "The remaining notes are on the crystal's structure and ground state.", "Few compounds of Pa have been made, so a missing competing phase is likelier than usual.", "Where empty 5f levels set the gap, that in r²SCAN can be far narrower than a hybrid functional's, and we haven't tested it against measurement.", "With spin–orbit coupling a gap in r²SCAN is usually too narrow, so it needn't be nearer the real one than the gap without."], "values": {"mean_charges_e": {"In": 2.11, "Pa": 3.12, "Ge": 2.47, "O": -1.27}, "mean_basin_volumes_Å3": {"In": 11.1, "Pa": 14.5, "Ge": 8.0, "O": 13.9}}, "structure": {"cell": {"a": 6.887, "c": 6.442}, "sites": [["In", "2a", 0, 0, 0], ["Pa", "2c", 0, 0.5, 0.25], ["Ge", "2b", 0, 0, 0.5], ["Ge", "2d", 0, 0.5, 0.75], ["O", "8i", 0.1872, 0, 0.6821], ["O", "8i", 0.3133, 0, 0.0635]], "relaxed_in": "r²SCAN", "starting_structure": "a calculated one from the Alexandria database"}, "ground_state": {"method": "r²SCAN", "program": "our DFT code", "energy_above_hull_meV_per_atom": 47, "magnetic_order": "none"}, "run_times": {"this_property": ["Our DFT code, r²SCAN single point with Bader charges (12 atoms, 256 k-points): 17 s on 4 vCPUs (Intel Xeon)."]}}